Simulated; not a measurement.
{"formula": "Sr2Rh2Ga", "space_group": "Immm", "property": "plasma frequency and Fermi velocity", "method": {"name": "r²SCAN", "program": "The DFT code and BoltzTraP2 26.3.1", "known_error": "In our tests on 28 metals, its plasma frequencies missed the measured ones by 13% in the median and were mostly too high, most of all in the magnets Fe and FeSn, at 1.7 and 2.6 times the measured."}, "notes": ["BoltzTraP2 interpolated the bands from 298 irreducible k-points. The sums over the Fermi surface are at 300 K, without spin–orbit coupling. The plasma frequency is Drude's, unscreened. All electrons are taken to have one mean free path λ, which isn't calculated. Correlations that make electrons heavier are left out."], "structure": {"cell": {"a": 4.049, "b": 6.014, "c": 9.401}, "sites": [["Sr", "4i", 0, 0, 0.3035], ["Rh", "4g", 0, 0.2448, 0], ["Ga", "2b", 0, 0.5, 0.5]], "relaxed_in": "r²SCAN", "starting_structure": "a calculated one from the Alexandria database"}, "values": {"plasma_frequency_eV": 4.24, "rms_fermi_velocity_1e5_m_per_s": 5.59, "resistivity_times_mean_free_path_1e-16_ohm_m2": 17.0, "lowest_plasma_frequency_eV": 2.9, "highest_plasma_frequency_eV": 5.51, "resistivity_times_mean_free_path_along_best_axis_1e-16_ohm_m2": 11.1, "resistivity_times_mean_free_path_along_worst_axis_1e-16_ohm_m2": 30.1}, "ground_state": {"method": "r²SCAN", "program": "dft", "energy_above_hull_meV_per_atom": 8, "magnetic_order": "none"}, "notes_on_the_results": {"notes": ["The plasma frequency is 5.51 eV along a, 3.89 along b and 2.90 along c, with a root mean square of 4.24. On their own k-mesh, these sums have 0.50 states per eV and atom at the Fermi level.", "The resistivity times λ is 11.1 × 10⁻¹⁶ Ω m² along a, 18.7 along b and 30.1 along c, with a harmonic mean of 17.0.", "The remaining notes are on the crystal's structure and ground state.", "The crystal lies 8 meV per atom above another structure of this formula, one from OQMD in space group C2/c."]}, "run_times": {"this_property": ["r²SCAN single point with band energies, 2 runs (5 atoms, 540 k-points): 15 s (bands at 112 k-points) and 23 s (bands at 298 k-points) on 4 vCPUs (AMD EPYC).", "r²SCAN single point with band energies (5 atoms, 540 k-points, bands at 320 k-points): 8 s on 16 vCPUs (AMD EPYC).", "BoltzTraP2, band interpolation and Boltzmann transport, 2 runs (5 atoms, 3 bands): 7 s (112 irreducible k-points) and 7 s (298 irreducible k-points) on 4 vCPUs (AMD EPYC).", "Together these used 5.6 vCPU-minutes."]}}